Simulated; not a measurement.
{"formula": "Y4CuAg", "space_group": "P4/mmm", "property": "relaxed structure and formation energy", "method": {"name": "r²SCAN", "program": "dft", "known_error": "On alloys and other crystals with few anions or none in our tests, it missed measured formation enthalpies by 0.05 eV per atom and volumes by 1.5% on average. Its competing phases and elements may have used any of our builds. Put on one zero, their energies agreed within 0.13 meV per atom in nine of ten, but about one magnetic run in fifty ended in another state."}, "notes": ["A learned potential took the relaxation's first steps, and DFT finished it. No distortion of lower symmetry was looked for, except any that an order of spins or orbitals brings, so the crystal may be unstable against one.", "The hull is built from a list of measured and predicted phases of these elements, in the same method. Most of those were relaxed by a learned potential and then loosely by DFT, which in a few left the potential's cell as it was.", "In our tests the cohesive energies of 22 transition metals missed by 0.4 eV per atom on average, and a compound carries its elements' errors in proportion.", "The states at the Fermi level are averaged over about 0.1 eV.", "A label such as Y1 counts that element's sites, in the structure's order.", "The formation energy is relative to hcp Y (ferromagnetic in r²SCAN, unlike the real metal; the moments lower that metal by about 40 meV per Y atom), fcc Cu and fcc Ag.", "Our list of phases has no other structure of this formula, so none was compared.", "r²SCAN can give a metal moments that are too large, or that the real one lacks, and can choose the wrong order."], "structure": {"cell": {"a": 3.555, "c": 12.416}, "sites": [["Y", "2g", 0, 0, 0.35], ["Y", "2h", 0.5, 0.5, 0.1353], ["Cu", "1a", 0, 0, 0], ["Ag", "1d", 0.5, 0.5, 0.5]], "relaxed_in": "r²SCAN", "before_relaxation": {"source": "a calculated one from the Alexandria database", "space_group": "P4/mmm", "cell": {"a": 3.556, "c": 12.477}, "sites": [["Y", "2g", 0, 0, 0.3484], ["Y", "2h", 0.5, 0.5, 0.1366], ["Cu", "1a", 0, 0, 0], ["Ag", "1d", 0.5, 0.5, 0.5]]}}, "values": {"formation_energy_eV_per_atom": -0.146, "energy_above_hull_meV_per_atom": 46, "cohesive_energy_eV_per_atom": 4.02, "band_gap_eV": 0.0, "states_at_fermi_level_per_eV_per_atom": 0.79, "unenhanced_sommerfeld_coefficient_mJ_per_K2_per_mol_of_atoms": 1.87, "density_g_per_cm3": 5.58, "volume_Å3_per_atom": 26.16, "magnetic_order": "antiferromagnetic", "kind_of_order_is_decided_in_this_method": true, "net_moment_μB_per_formula_unit": 0.0, "dimensions_of_bonding": 3, "is_polar": false, "nearest_neighbours_Å": {"Y–Cu": 3.02, "Y–Ag": 3.13}, "neighbours": {"Y1": "4 Ag at 3.13 Å and 9 Y (4 at 3.56, 4 at 3.66 and 1 at 3.73 Å)", "Y2": "4 Cu at 3.02 Å and 9 Y (1 at 3.36, 4 at 3.56 and 4 at 3.66 Å)", "Cu": "8 Y at 3.02 Å [cube]", "Ag": "8 Y at 3.13 Å and 4 Ag at 3.56 Å"}, "shortest_distances_of_other_pairs_Å": {"Cu–Cu": 3.56}, "lowest_mixture_of_other_formulas": [{"formula": "Y2Ag", "space_group": "Pnma", "share_of_atoms": 0.5, "formation_energy_eV_per_atom": -0.221, "structure_is_by_analogy": true}, {"formula": "YCu", "space_group": "Pnma", "share_of_atoms": 0.333, "formation_energy_eV_per_atom": -0.242, "structure_is_from": "the Materials Project"}, {"formula": "Y", "share_of_atoms": 0.167}], "energy_above_that_mixture_meV_per_atom": 46}, "run_times": {"relaxation_and_ground_state": ["The learned potential PET-MAD, first guess at the structure, which DFT may not use (6 atoms): 13 s on 4 vCPUs (AMD EPYC).", "r²SCAN single point, 20 runs: from 8 s (6 atoms, 196 k-points, light settings) to 48 s (12 atoms, 100 k-points, spin-polarised, light settings) on 4 vCPUs (AMD EPYC), summing to 8.6 min.", "r²SCAN single point, 4 runs (12 atoms, 128 k-points, spin-polarised, light settings): 23 to 26 s each on 16 vCPUs (AMD EPYC), summing to 96 s.", "r²SCAN relaxation, 2 runs (6 atoms, spin-polarised): 14 s (256 k-points, 5 steps) and 19 s (588 k-points, 4 steps) on 16 vCPUs (AMD EPYC).", "r²SCAN single point with band energies (6 atoms, 588 k-points, bands at 156 k-points, spin-polarised): 21 s on 16 vCPUs (AMD EPYC).", "Together these used 75 vCPU-minutes."]}}